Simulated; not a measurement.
{"formula": "Ba3As4O", "space_group": "P2_1/c", "property": "band gap under pressure", "method": {"name": "r²SCAN+rVV10, from cells of slightly less and more volume with the shape and atoms relaxed, at 0 K", "program": "dft", "known_error": "In our tests of r²SCAN on nine mostly stiff crystals without moments, the gap's dE/d ln V was on average 1.0 eV from the measured one and its dE/dP 7 meV per GPa, though a soft crystal's error per GPa can be many times that."}, "caution": "Some of these results are doubtful; see the notes after them.", "structure": {"cell": {"a": 6.5, "b": 12.283, "c": 12.264, "beta": 112.46}, "sites": [["Ba", "4e", 0.0861, 0.061, 0.216], ["Ba", "4e", 0.283, 0.5667, 0.0495], ["Ba", "4e", 0.3273, 0.2214, 0.9972], ["As", "4e", 0.1556, 0.1485, 0.6969], ["As", "4e", 0.1757, 0.7165, 0.7533], ["As", "4e", 0.2287, 0.6482, 0.5797], ["As", "4e", 0.4411, 0.0306, 0.8344], ["O", "4e", 0.3226, 0.0923, 0.4266]], "relaxed_in": "r²SCAN+rVV10", "starting_structure": "a guess, made by putting other elements into another crystal's structure, and relaxing or resizing it with learned potentials"}, "values": {"gap_slope_with_pressure_meV_per_GPa": 1.5, "gap_slope_with_log_volume_eV": -0.05, "least_direct_gap_slope_with_log_volume_eV": -0.54, "hydrostatic_bulk_modulus_GPa": 33.3}, "ground_state": {"method": "r²SCAN+rVV10", "program": "dft", "energy_above_hull_meV_per_atom": 4, "band_gap_eV": 0.6, "magnetic_order": "none"}, "notes_on_the_results": {"notes": ["With 2% less and more volume (steps of 0.02 in ln V), and the shape and atoms relaxed, the pressure changes by +0.70 and −0.63 GPa, which is a bulk modulus of 33.3 GPa. Each 1% of volume changes a by 0.46%, b by 0.34% and c by 0.26%, and the angles too.", "The r²SCAN+rVV10 gap changes by +2 meV when squeezed and by 0 meV when stretched, so dE/d ln V is −0.05 eV and dE/dP is 1.5 meV per GPa. The two sides differ, so that slope is rough.", "The least direct gap changes by +12 meV when squeezed and by −10 meV when stretched, so its dE/d ln V is −0.54 eV and its dE/dP is 16.3 meV per GPa.", "A slope of under 1 eV in the volume is within the method's error, so even its sign is unsure.", "The remaining notes are on the crystal's structure and ground state.", "At its size, the gap in r²SCAN+rVV10 is typically 20 to 40% too narrow, by our tests, and can be under half the real one."]}, "run_times": {"this_property": ["r²SCAN+rVV10 relaxation in a fixed cell, 7 runs (32 atoms, 54 k-points): from 57 s (6 steps) to 2.1 min (5 steps) on 16 vCPUs, summing to 9.9 min.", "r²SCAN+rVV10 single point with band energies, 3 runs (32 atoms, 36 k-points, bands at 24 k-points): 22 to 27 s each on 16 vCPUs (Intel Xeon), summing to 73 s.", "Together these used 3.0 vCPU-hours."]}}